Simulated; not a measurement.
{"formula": "Sc3GaO", "space_group": "Pm-3m", "property": "shifts of the vibrations at Γ with pressure", "method": {"name": "harmonic modes at Γ, from force constants by perturbation theory in r²SCAN, in cells with 2% less and more volume, with the shape and atoms relaxed", "program": "The DFT code, with our own scripts for the modes and their slopes", "known_error": "In our only test on a metal, Sb, the slope was nearly twice the measured one, while in 14 insulators without moments, half of 62 measured slopes, all under 10 cm⁻¹ per GPa, were met within 0.4."}, "notes": ["A Grüneisen parameter is −d ln ν/d ln V, and a slope is that times the frequency over the bulk modulus, both at zero pressure and 0 K.", "In our tests, two codes' Grüneisen parameters differed by up to 0.15 for lines above 170 cm⁻¹, and mostly by up to 0.4 for those from 90 to 150, and none under 90 was compared. For a line near 90 cm⁻¹ that pressure softens fast, they were −5.9 and −4.4.", "In our tests on 20 non-magnetic metals in r²SCAN, 1.5 times the k-points along each axis changed the highest line's Grüneisen parameter by 3% or less in 18, and by 10 and 14% in the other two.", "The k-points can move a metal's low modes far: in our tests a denser mesh raised one by half in one metal, and made a large imaginary one real in another."], "caution": "Some of these results are doubtful; see the notes after them.", "values": {"highest_mode_slope_cm-1_per_GPa": 9.3, "highest_mode_gruneisen_parameter": 2.02, "least_gruneisen_parameter_of_modes_from_50_cm-1": 0.8, "modes": [{"frequency_cm-1": 147, "symmetry": "T1u", "allowed_in": "infrared", "gruneisen_parameter": 2.4, "slope_cm-1_per_GPa": 3.1, "kinetic_energy_and_motion": "Ga 67%, Sc 33%"}, {"frequency_cm-1": 225, "symmetry": "T2u", "allowed_in": "neither Raman nor infrared", "gruneisen_parameter": 0.96, "slope_cm-1_per_GPa": 1.9, "kinetic_energy_and_motion": "Sc 100%"}, {"frequency_cm-1": 255, "symmetry": "T1u", "allowed_in": "infrared", "gruneisen_parameter": 0.8, "slope_cm-1_per_GPa": 1.8, "kinetic_energy_and_motion": "Sc 79%, O 19%"}, {"frequency_cm-1": 519, "symmetry": "T1u", "allowed_in": "infrared", "gruneisen_parameter": 2.02, "slope_cm-1_per_GPa": 9.3, "kinetic_energy_and_motion": "O 73%, Sc 27%; stretches Sc–O"}], "bulk_modulus_GPa": 112}, "structure": {"cell": {"a": 4.337}, "sites": [["Sc", "3c", 0, 0.5, 0.5], ["Ga", "1a", 0, 0, 0], ["O", "1b", 0.5, 0.5, 0.5]], "relaxed_in": "r²SCAN", "starting_structure": "a calculated one, made by putting other elements into a structure from the Materials Project or the Crystallography Open Database and relaxing it with the learned potential PET-OMat"}, "ground_state": {"method": "r²SCAN", "program": "dft", "energy_above_hull_meV_per_atom": 0, "magnetic_order": "none"}, "notes_on_the_results": {"notes": ["If it's really a metal, free electrons largely hide the infrared lines.", "A separate calculation of its harmonic spectrum, by frozen waves, found no imaginary mode at its own wavevectors."]}, "run_times": {"this_property": ["r²SCAN relaxation in a fixed cell, 3 runs (5 atoms, 1,024 k-points, 1 step): 8 to 9 s each on 4 vCPUs (Intel Xeon), summing to 26 s.", "r²SCAN DFPT Γ-point phonons with their ground state, 3 runs (5 atoms, 1,024 k-points): 51 s to 1.9 min each on 16 vCPUs, summing to 4.5 min.", "Together these used 75 vCPU-minutes."]}}